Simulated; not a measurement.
{"formula": "In5S5Br", "space_group": "Pmn2_1", "property": "relaxed structure and formation energy", "method": {"name": "r²SCAN", "program": "dft", "known_error": "On compounds other than oxides and halides in our tests, it missed measured formation enthalpies by 0.06 eV per atom and volumes by 1.6% on average. Its competing phases and elements may have used any of our builds. Put on one zero, their energies agreed within 0.13 meV per atom in nine of ten, but about one magnetic run in fifty ended in another state."}, "notes": ["A learned potential took the relaxation's first steps, and DFT finished it. No distortion of lower symmetry was looked for, except any that an order of spins or orbitals brings, so the crystal may be unstable against one.", "The hull is built from a list of measured and predicted phases of these elements, in the same method. Most of those were relaxed by a learned potential and then loosely by DFT, which in a few left the potential's cell as it was.", "A label such as In1 counts that element's sites, in the structure's order.", "The gap in r²SCAN is typically 20 to 30% too narrow, by our tests."], "values": {"formation_energy_eV_per_atom": -0.749, "energy_above_hull_meV_per_atom": 6, "cohesive_energy_eV_per_atom": 3.3, "band_gap_eV": 1.37, "gap_is_direct": false, "least_direct_gap_eV": 1.47, "density_g_per_cm3": 4.94, "volume_Å3_per_atom": 24.86, "magnetic_order": "none", "dimensions_of_bonding": 3, "is_polar": true, "nearest_neighbours_Å": {"In–S": 2.55, "In–Br": 2.89}, "neighbours": {"In1 and In2": "3 S at 2.55 to 2.57 Å and 1 In at 2.78 Å [InS₃, with angles of 91, 96, 101 and 102°]", "In3": "6 S at 2.62 to 2.67 Å [InS₆ octahedron, angles 84 to 97°]", "In4": "7 S at 3.11 to 3.52 Å and 1 Br at 3.27 Å [1 more S at 4.20 Å]", "In5": "4 S (2 at 2.56, 1 at 2.57 and 1 at 2.63 Å) and 2 Br at 2.89 Å [InS₄Br₂ octahedron, angles 83 to 101°]", "S1": "5 In (2 at 2.55, 1 at 2.57 and 2 at 3.52 Å)", "S2": "4 In (2 at 2.56, 1 at 2.64 and 1 at 3.37 Å)", "S3": "5 In (1 at 2.55, 2 at 2.66 and 2 at 3.11 Å)", "S4": "5 In (2 at 2.56, 1 at 2.62 and 2 at 3.32 Å)", "S5": "4 In (1 at 2.57, 1 at 2.63 and 2 at 2.67 Å)", "Br": "3 In (2 at 2.89 and 1 at 3.27 Å, the nearest two 86° apart)"}, "lowest_mixture_of_other_formulas": [{"formula": "InS", "space_group": "P6_3/mmc", "share_of_atoms": 0.727, "formation_energy_eV_per_atom": -0.707, "structure_is_by_analogy": true}, {"formula": "InSBr", "space_group": "P2_1/c", "share_of_atoms": 0.273, "formation_energy_eV_per_atom": -0.883, "structure_is_from": "OQMD"}], "energy_above_that_mixture_meV_per_atom": 6}, "measured": ["Measured at an unlisted temperature: a = 3.920 Å, b = 9.056 Å and c = 14.812 Å (Deiseroth et al., Zeitschrift für anorganische und allgemeine Chemie 630, 2319, 2004; COD 1536312). The relaxed volume is 4.0% larger. In the measured cell, the relaxed fractional coordinates put every atom within 0.13 Å of its measured place.", "Measured: volume 23.90 Å³/atom (diffraction)."], "structure": {"cell": {"a": 3.954, "b": 9.14, "c": 15.134}, "sites": [["In", "2a", 0, 0.0232, 0], ["In", "2a", 0, 0.3165, 0.0474], ["In", "2a", 0, 0.3822, 0.646], ["In", "2a", 0, 0.6324, 0.8492], ["In", "2a", 0, 0.8969, 0.271], ["S", "2a", 0, 0.0638, 0.4078], ["S", "2a", 0, 0.27, 0.807], ["S", "2a", 0, 0.4434, 0.1973], ["S", "2a", 0, 0.5267, 0.4968], ["S", "2a", 0, 0.8037, 0.1067], ["Br", "2a", 0, 0.8998, 0.7054]], "relaxed_in": "r²SCAN", "before_relaxation": {"source": "a measured one from the Crystallography Open Database", "space_group": "Pmn2_1", "cell": {"a": 3.92, "b": 9.056, "c": 14.812}, "sites": [["In", "2a", 0, 0.0216, 0], ["In", "2a", 0, 0.3134, 0.0458], ["In", "2a", 0, 0.3874, 0.6463], ["In", "2a", 0, 0.6412, 0.8557], ["In", "2a", 0, 0.8936, 0.2704], ["S", "2a", 0, 0.0656, 0.4062], ["S", "2a", 0, 0.2715, 0.8092], ["S", "2a", 0, 0.4389, 0.1981], ["S", "2a", 0, 0.5296, 0.4941], ["S", "2a", 0, 0.7984, 0.1048], ["Br", "2a", 0, 0.9027, 0.701]]}}, "notes_on_the_results": {"notes": ["Through its 3 to 7 S and 0 to 2 Br, each In shares faces with 0 to 3 In, edges with 1 to 6 In, and corners with 5 to 12 In.", "The formation energy is relative to tetragonal In, orthorhombic S₈ and solid Br₂.", "The InS in the mixture lies 5 meV per atom below a measured form, which is in space group Pnnm (COD 1540925).", "Another structure of this formula, one built by analogy with a form of In₅S₅Cl, in space group P2_1/m, lies 4 meV per atom above the crystal, which counts as a tie, and has nearly the same volume.", "The relaxed crystal is itself among the listed phases, one from the Materials Project, and the Materials Project or the COD lists a sample in its space group.", "No moments survive from a start with parallel spins.", "The band gap is indirect, from a point near k = (0, 0.22, 0) to a point near k = (0, 0.21, 0.4). At their nearest, the two edges' k-points lie 0.17 Å⁻¹ apart. The least direct gap lies at a point near k = (0, 0.28, 0). Here k is in the reciprocal axes of the conventional cell."]}, "run_times": {"relaxation_and_ground_state": ["r²SCAN single point (22 atoms, 20 k-points, spin-polarised): 46 s on 4 vCPUs (AMD EPYC).", "r²SCAN relaxation, 2 runs (22 atoms): 17 s (72 k-points, 2 steps) and 29 s (20 k-points, 9 steps) on 16 vCPUs (AMD EPYC).", "r²SCAN single point with band energies, 2 runs (22 atoms, 20 k-points): 15 s (bands at 28 k-points) and 21 s (bands at 42 k-points) on 16 vCPUs (AMD EPYC).", "r²SCAN single point with band energies, 3 runs (22 atoms, 20 k-points): from 28 s (bands at 7 k-points) to 37 s (bands at 10 k-points) on 4 vCPUs (AMD EPYC), summing to 97 s.", "Together these used 31 vCPU-minutes."]}}